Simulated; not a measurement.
{"material": "amorphous Si₈₀Al₁₂Ca₈ oxide", "nominal_atomic_percent": {"Al": 4.2, "Ca": 2.8, "O": 65.03, "Si": 27.97}, "how_its_cells_were_made": "The learned potential PET-MAD-S 1.6 cooled 6 melts of about 99 atoms (starting temperature 4100 to 4500 K) at 90 to 98 K/ps, with its pressure corrected to DFT's, to 45% of their starting temperature, and then to 300 K in a few ps. VASP, in r²SCAN+rVV10 without spin, then relaxed each glass's atoms and volume at 0 K. Springs kept the hot anions from pairing. So fast a quench leaves more disorder than a real glass has, and the composition may really crystallise or unmix.", "cell": "Number 6 of 6. One cell's values scatter about the glass's.", "atoms_in_the_cell": {"Al": 4, "Ca": 3, "O": 63, "Si": 27}, "structure": {"method": "A learned potential's quench, last relaxed in r²SCAN+rVV10 by our DFT code.", "cubic_cell_side_angstrom": 11.309, "positions_angstrom": {"Al": [[10.53, 1.13, 6.96], [1.15, 8.26, 4.43], [3.09, 10.51, 2.93], [4.38, 9.87, 8.02]], "Ca": [[3.31, 5.0, 4.61], [10.45, 2.97, 0.48], [9.49, 1.99, 4.15]], "O": [[0.63, 10.9, 1.15], [6.17, 4.68, 8.77], [2.65, 0.87, 3.11], [3.8, 10.15, 1.4], [1.97, 2.01, 8.38], [9.79, 6.26, 6.8], [4.26, 6.35, 9.38], [8.2, 9.39, 11.01], [0.1, 0.78, 3.39], [2.33, 3.46, 6.27], [8.72, 5.13, 8.97], [5.87, 1.4, 5.02], [7.39, 0.4, 0.68], [7.25, 4.75, 11.24], [10.04, 9.88, 2.73], [4.86, 5.7, 6.74], [5.85, 9.22, 8.77], [2.45, 7.16, 4.04], [9.47, 5.05, 4.47], [7.52, 3.34, 4.37], [7.1, 5.81, 5.22], [4.9, 6.89, 4.45], [4.89, 3.74, 4.06], [6.92, 1.54, 7.38], [6.25, 7.97, 6.48], [11.01, 7.31, 4.62], [3.4, 8.41, 8.08], [7.75, 2.78, 9.63], [7.85, 9.93, 7.2], [9.53, 1.6, 8.24], [7.59, 5.31, 2.57], [1.34, 3.07, 3.98], [0.65, 0.02, 7.35], [7.58, 9.05, 2.29], [10.28, 9.34, 6.62], [1.47, 9.22, 5.84], [7.71, 0.18, 9.45], [0.99, 2.45, 1.49], [5.11, 10.86, 6.77], [8.05, 0.21, 3.23], [10.42, 7.08, 9.23], [0.74, 9.04, 8.41], [3.9, 9.41, 4.02], [6.28, 1.99, 2.51], [0.87, 0.21, 9.96], [1.68, 7.07, 9.7], [5.85, 8.59, 0.44], [9.48, 0.31, 5.81], [4.07, 7.62, 2.03], [3.14, 10.97, 8.62], [3.59, 4.1, 8.43], [3.49, 8.43, 10.8], [0.49, 5.01, 5.56], [7.99, 7.56, 8.34], [9.71, 4.92, 0.92], [11.06, 2.47, 5.99], [8.93, 2.21, 1.96], [9.86, 0.06, 10.99], [8.42, 9.41, 4.73], [0.01, 9.03, 10.78], [8.07, 7.04, 0.69], [4.36, 2.02, 7.09], [1.32, 9.65, 3.23]], "Si": [[7.4, 8.47, 0.77], [5.58, 1.05, 6.58], [0.01, 10.64, 11.0], [0.5, 9.65, 6.98], [5.82, 6.62, 5.76], [8.49, 9.95, 3.22], [10.48, 5.99, 5.36], [1.39, 1.83, 2.87], [7.88, 4.93, 4.1], [3.11, 2.84, 7.58], [7.96, 1.54, 8.62], [7.64, 1.28, 2.01], [7.46, 4.38, 9.69], [4.3, 8.74, 0.84], [4.74, 5.24, 8.34], [8.27, 10.98, 10.85], [8.96, 10.09, 6.08], [8.24, 5.46, 1.05], [1.78, 0.42, 8.66], [6.01, 2.64, 3.99], [9.22, 6.52, 8.31], [3.87, 7.87, 3.62], [6.96, 8.69, 7.77], [3.23, 7.6, 9.44], [0.91, 3.45, 5.49], [0.15, 10.63, 2.65], [0.37, 7.99, 9.58]]}}, "density": {"method": "The volume that VASP's r²SCAN+rVV10 gave after the learned potential's quench.", "known_error": "It was 4% from the measured density (root mean square) in 45 oxide glasses and dense films.", "g_per_cm3": 2.29}, "thermal_conductivity": {"method": "Calculated by the harmonic theory of Allen and Feldman, in r²SCAN+rVV10 without spin, by our plane-wave PAW DFT code. That relaxed the cell's atoms again at its volume, to 0.003 eV/Å, and found its force constants by perturbation theory, at 500 eV and Γ. They were interpolated to 4×4×4 wavevectors, with the long-ranged forces of the Born charges. A mode's diffusivity sums its couplings to the others by the heat flux, and we gave that sum's delta function a Gaussian's standard deviation of 1.5 meV, which is four spacings of the lower half of the modes. The modes have Bose–Einstein statistics, and the structure is frozen at every temperature. Anharmonicity, the long free paths of sound waves, any electrons' heat and a film's interfaces are left out.", "known_error": "It usually reads low, and it failed its check on films. For about 55 bulk oxide glasses at room temperature, it gave a median 0.8 of the measured value, and 0.65 to 1.1 for eight in ten. About a quarter of those were measured as diffusivities, which we multiplied by our own heat capacities. For 19 oxide and nitride films the median was 0.8 too, but that range was 0.5 to 1.6, and it predicted the changes between one laboratory's films no better than assuming none. In–Zn and In–Ga–Zn oxides read 0.45 to 0.75, and no oxide of Hf or Zr could be checked. Other temperatures are nearly unchecked, and the cold values can be much lower still, as Si₃N₄'s was at 100 K.", "at_300_k_w_per_m_k": 0.961, "along_x_y_and_z_at_300_k_w_per_m_k": [1.02, 0.963, 0.902], "by_temperature_w_per_m_k": {"100 K": 0.487, "150 K": 0.673, "200 K": 0.801, "250 K": 0.893, "300 K": 0.961, "400 K": 1.05, "500 K": 1.11, "600 K": 1.15}}, "dielectric_response": {"method": "Perturbation theory in r²SCAN+rVV10 by our DFT code, on a shifted 2×2×2 mesh, with the ions' part from the harmonic modes at Γ. One soft mode can dominate that part in a cell.", "known_error": "These weren't themselves checked against measurements. In 356 oxide cells both constants were a median 2% above those of a method in VASP, whose static constant erred by about 25% against measured oxides. That one was 1.6 to 1.8 times too high for five of nine films with much La or Zr, and only 0.4 to 0.6 of the four highest measured constants, those of Nb₂O₅, SrTa₂O₆, LaLuO₃ and a bismuth borate.", "electronic_dielectric_constant": 2.22, "static_dielectric_constant": 4.55, "mean_born_charges_e": {"Al": 2.63, "Ca": 2.29, "O": -1.65, "Si": 3.2}}, "run_times": ["r²SCAN+rVV10 relaxation, perturbation theory with a field and Allen–Feldman sums in our DFT code (97 atoms): 431 s on 16 vCPUs (AMD EPYC)."]}